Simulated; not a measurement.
{"formula": "YCuOSe", "space_group": "P4/nmm", "property": "point defect", "of": {"defect": "Se on O's site"}, "method": {"name": "HSE06 supercell at one k-point, with the atoms held where r²SCAN left them after a search in PBEsol, and corrected for its size", "program": "VASP 6.6.1, with our DFT code for the band gap and the permittivities, and pydefect 0.10.1 for the correction"}, "notes": ["Charges from +2 to −2 were calculated, in a supercell of 64 atoms whose images lie 11.0 Å apart. There, at one mean-value k-point, away from Γ, VASP relaxed 14 defect structures with PBEsol, and then, with r²SCAN, the best at each charge that the defect held. A relaxation stops, often at its first step in the second functional, once it is predicted to gain under 4 meV more in the first or 8 meV in the second, and that gain is counted. One that runs out of steps may have up to 50 meV left. The size correction (after Kumagai and Oba) uses a static permittivity of 14 to 21 by axis.", "An electron that might trap itself beside it wasn't sought. Only the nearest neighbours are listed, so longer bonds may be left out.", "The remaining notes are on the crystal's structure and ground state.", "r²SCAN puts Cu's and Ag's filled d levels too high, so such a compound's gap is typically 0.6 to 1.1 eV too narrow, and can close."], "caution": "Some of these results are doubtful; see the notes after them.", "values": {"host_band_gap_eV": 2.43, "stable_charges": [0], "transition_levels": []}, "structure": {"origin_choice": 2, "cell": {"a": 3.872, "c": 8.737}, "sites": [["Y", "2c", 0.25, 0.25, 0.3723], ["Cu", "2a", 0.75, 0.25, 0], ["O", "2b", 0.75, 0.25, 0.5], ["Se", "2c", 0.25, 0.25, 0.8185]], "relaxed_in": "r²SCAN", "starting_structure": "a calculated one from the Materials Cloud three-dimensional crystals database, as copied in the data set Massive Atomic Diversity"}, "ground_state": {"method": "r²SCAN", "program": "our DFT code", "energy_above_hull_meV_per_atom": 13, "magnetic_order": "none"}, "notes_on_the_results": {"notes": ["VASP then ran HSE06 on three of the defect's structures and on the perfect cell, with the atoms held. Those are the states that were stable in r²SCAN or might become so, and the hybrid hasn't tested any other charge. The valence-band top is the perfect cell's highest level, moved by r²SCAN's step from its k-point to the true top, and the gap of 2.4 eV is HSE06's by our DFT code.", "The defect is neutral at every Fermi level, with no level found in the gap. No positive state was found to be stable in the gap. No negative state was found to be stable in the gap (though the crossing (0/−2) lies only 0.14 eV inside the conduction band).", "Counting from the valence-band top, the study from r²SCAN's energies, in the same gap, has no level in the gap.", "At a charge of 0, it has 4 Y at 2.56 Å and 4 O at 2.81 to 2.84 Å, where O had 4 Y at 2.23 Å and 4 O at 2.74 Å.", "HSE06 often makes so wide a gap too narrow, by a few tenths of an eV or, in the widest, by over 2 eV, so levels may lie further from one edge or both than is given, and one just inside the true gap may be missed."], "on_the_method": {"known_error": "This sort of defect wasn't checked systematically, but donors' levels deeper than 0.1 eV were 0.3 eV from measured ones on average, and anion vacancies' 0.5 eV."}}, "run_times": {"this_property": ["Our DFT code, r²SCAN single point (8 atoms, 72 k-points): 7 s on 4 vCPUs (AMD EPYC).", "Our DFT code, HSE06 single point with band energies (8 atoms, 72 k-points, bands at 1 k-point): 24 s on 16 vCPUs (AMD EPYC).", "Our DFT code, r²SCAN single point with band energies (8 atoms, 128 k-points, bands at 4 k-points): 8 s on 4 vCPUs (AMD EPYC).", "Our DFT code, r²SCAN DFPT Γ-point phonons, permittivity and Born charges with their ground state (8 atoms, 100 k-points, further k-points of its own for the field's response): 24 s on 16 vCPUs (AMD EPYC).", "pydefect, finite-size charge corrections, 15 runs: 2 to 3 s each on 4 vCPUs (AMD EPYC), summing to 37 s.", "Its runs, timed or not, include those on the perfect crystal, and the semilocal search for the defect's structures."]}}